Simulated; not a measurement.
{"formula": "EuYbSi4N7", "space_group": "P6_3mc", "property": "Mössbauer parameters", "of": {"nucleus": "151Eu"}, "method": {"name": "r²SCAN", "program": "dft", "known_error": "In our tests its isomer shifts missed 26 measured ones by 1.3 mm/s on average, of a range of 14."}, "notes": ["The parameters are for atoms at rest. Velocities are for the γ ray of 21.54 keV.", "The isomer shift is against EuF₃, from the density at the nucleus by a straight line that is fitted to the measured shifts of 26 sites. It spreads the shifts of Eu(II) about half as widely again as they are measured. For Eu(III) it has held only in oxides and a fluoride. Beside Cl and Br, r²SCAN left that ion partly divalent, and its shift 4 mm/s too low. We haven't compared this nucleus's calculated couplings with measured ones.", "Spin–orbit coupling is left out, which can move the gradients at and beside Eu and Yb. In our tests it moved some heavy elements' by next to nothing, and Bi's in Bi₂Se₃ by over half.", "In a metal, Eu that is really trivalent or of intermediate valence can come out too nearly divalent, with a shift that is several mm/s too low.", "The remaining notes are on the crystal's structure and ground state.", "r²SCAN can make the volume of a compound of divalent Eu 5% too small. r²SCAN binds trivalent Yb too weakly, by about 0.6 eV for each Yb atom beyond its usual error, and divalent YbCl₂ by 0.4, in our tests against measurement. It also puts Yb's filled 4f levels too high, which narrows the gap of a compound of divalent Yb or closes it.", "r²SCAN can give a metal moments that are too large, or that the real one lacks, and can choose the wrong order."], "caution": "Some of these results are doubtful; see the notes after them.", "values": {"sites": {"Eu": {"isomer_shift_mm_per_s": -11.9, "quadrupole_coupling_mm_per_s": null}}}, "structure": {"cell": {"a": 5.978, "c": 9.774}, "sites": [["Eu", "2b", "1/3", "2/3", 0], ["Yb", "2b", "1/3", "2/3", 0.3654], ["Si", "2a", 0, 0, 0.44], ["Si", "6c", 0.1735, 0.8265, 0.6742], ["N", "2a", 0, 0, 0.2497], ["N", "6c", 0.1534, 0.8466, 0.5008], ["N", "6c", 0.4897, 0.5103, 0.7257]], "relaxed_in": "r²SCAN", "starting_structure": "a measured one from the Crystallography Open Database"}, "ground_state": {"method": "r²SCAN", "program": "dft", "energy_above_hull_meV_per_atom": 0, "magnetic_order": "antiferromagnetic", "kind_of_order_is_decided_in_this_method": false}, "notes_on_the_results": {"notes": ["At Eu the quadrupole coupling comes out as 5.96 mm/s in size. That isn't given as a value, since a coarser mesh of k-points changes it by 2.55 mm/s.", "No hyperfine field is given, since in our tests at Eu and Gd its contact part was 3 to 8 times the whole measured field.", "The remaining notes are on the crystal's structure and ground state.", "The magnetic order is undecided, since the lowest states are too close to rank with confidence.", "Its orbitals stay ordered only under a strain of 1.5%, more than they cause, so that was kept, and its energy is a little above its minimum.", "A distortion to a lower symmetry shifts atoms by up to 0.01 Å, which is averaged out in the structure that is given.", "The ground state's Fermi level lies about 0.1 eV below a gap of about 1.8 eV, with 2 holes between them for every 26 atoms. r²SCAN puts europium's filled 4f states too high, which often closes a gap. In that functional the crystal's electrons nearly fill whole bands, so the real one may well be a semiconductor.", "A further run with spin–orbit coupling ended with markedly other moments than the ground state's, which may or may not be the coupling's doing."]}, "run_times": {"this_property": ["r²SCAN single point with electric field gradients, with its SCF unconverged (26 atoms, 384 k-points, spin-polarised): 7.2 min on 16 vCPUs (AMD EPYC).", "r²SCAN single point with electric field gradients (26 atoms, 384 k-points, spin-polarised): 11 min on 32 vCPUs (AMD EPYC).", "r²SCAN single point with electric field gradients (26 atoms, 180 k-points, spin-polarised): 4.3 min on 16 vCPUs (AMD EPYC).", "Together these used 9.0 vCPU-hours."]}}